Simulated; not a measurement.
{"formula": "Ca3MgO4", "space_group": "Pmmm", "property": "infrared spectrum", "method": {"name": "r²SCAN, from the harmonic vibrations at Γ and the Born charges", "program": "dft", "known_error": "In our tests of r²SCAN on 200 measured infrared and Raman lines of 41 crystals, half of the frequencies were within 1.6% and nine in ten within 7%, soft ones worst, but no intensity was compared with a measurement."}, "notes": ["By symmetry, the optical modes are 2Ag + 2B2g + 2B3g, seen in Raman spectra alone; and 5B1u + 5B2u + 5B3u, seen in infrared spectra alone.", "Only a few kinds of bond are examined in naming a mode's motion, so it may also stretch others.", "The lines are at their harmonic, transverse frequencies, and a negative one is imaginary. Stability away from Γ wasn't calculated. Intensities are areas, averaged over directions and for a mole of the formula as it's written. A relative one has the largest as 100, and is null where symmetry forbids the line. Brackets give the direction of the field that is absorbed. Only the main shares of the kinetic energy are given.", "The remaining notes are on the crystal's structure and ground state.", "The gap in r²SCAN is typically 20 to 30% too narrow, by our tests."], "caution": "Some of these results are doubtful; see the notes after them.", "structure": {"cell": {"a": 3.284, "b": 4.7, "c": 6.607}, "sites": [["Ca", "1a", 0, 0, 0], ["Ca", "2t", 0.5, 0.5, 0.2577], ["Mg", "1c", 0, 0, 0.5], ["O", "1e", 0, 0.5, 0], ["O", "1g", 0, 0.5, 0.5], ["O", "2s", 0.5, 0, 0.2707]], "relaxed_in": "r²SCAN", "starting_structure": "a calculated one from the Open Quantum Materials Database"}, "values": {"infrared_active_lines": 15, "strongest_line_cm-1": null, "as_calculated_for_the_unstable_structure": {"strongest_line_cm-1": 242, "its_intensity_km_per_mol": 1066, "total_intensity_km_per_mol": 5509, "highest_polar_longitudinal_frequency_cm-1": 614, "lines": [{"frequency_cm-1": -102, "symmetry": "B2u (∥ b)", "relative_intensity": 54, "raman_active": false, "kinetic_energy": "O 53%, Mg 47%", "motion": "stretches Mg–O"}, {"frequency_cm-1": 155, "symmetry": "B3u (∥ a)", "relative_intensity": 5, "raman_active": false, "kinetic_energy": "Ca 48%, Mg 46%", "motion": "stretches Mg–O"}, {"frequency_cm-1": 205, "symmetry": "B2g", "relative_intensity": null, "raman_active": true, "kinetic_energy": "Ca 78%, O 22%"}, {"frequency_cm-1": 212, "symmetry": "B3u (∥ a)", "relative_intensity": 15, "raman_active": false, "kinetic_energy": "Ca 51%, Mg 41%"}, {"frequency_cm-1": 214, "symmetry": "B1u (∥ c)", "relative_intensity": 3, "raman_active": false, "kinetic_energy": "Ca 77%"}, {"frequency_cm-1": 226, "symmetry": "B3g", "relative_intensity": null, "raman_active": true, "kinetic_energy": "Ca 90%"}, {"frequency_cm-1": 242, "symmetry": "B1u (∥ c)", "relative_intensity": 100, "raman_active": false, "kinetic_energy": "O 80%", "motion": "stretches Ca–O and Mg–O"}, {"frequency_cm-1": 243, "symmetry": "B3u (∥ a)", "relative_intensity": 83, "raman_active": false, "kinetic_energy": "O 78%, Ca 22%"}, {"frequency_cm-1": 246, "symmetry": "B2g", "relative_intensity": null, "raman_active": true, "kinetic_energy": "O 78%, Ca 22%"}, {"frequency_cm-1": 256, "symmetry": "B2u (∥ b)", "relative_intensity": 11, "raman_active": false, "kinetic_energy": "Ca 57%, O 25%, Mg 18%"}, {"frequency_cm-1": 324, "symmetry": "B1u (∥ c)", "relative_intensity": 0, "raman_active": false, "kinetic_energy": "Mg 60%, Ca 27%"}, {"frequency_cm-1": 325, "symmetry": "Ag", "relative_intensity": null, "raman_active": true, "kinetic_energy": "Ca 76%, O 24%"}, {"frequency_cm-1": 329, "symmetry": "B3u (∥ a)", "relative_intensity": 33, "raman_active": false, "kinetic_energy": "O 87%", "motion": "stretches Ca–O"}, {"frequency_cm-1": 334, "symmetry": "B2u (∥ b)", "relative_intensity": 42, "raman_active": false, "kinetic_energy": "Ca 68%, O 21%"}, {"frequency_cm-1": 345, "symmetry": "B2u (∥ b)", "relative_intensity": 43, "raman_active": false, "kinetic_energy": "O 80%, Ca 17%", "motion": "stretches Ca–O"}, {"frequency_cm-1": 372, "symmetry": "B1u (∥ c)", "relative_intensity": 63, "raman_active": false, "kinetic_energy": "O 80%, Ca 20%", "motion": "stretches Ca–O"}, {"frequency_cm-1": 398, "symmetry": "B3g", "relative_intensity": null, "raman_active": true, "kinetic_energy": "O 90%", "motion": "stretches Ca–O"}, {"frequency_cm-1": 428, "symmetry": "B3u (∥ a)", "relative_intensity": 36, "raman_active": false, "kinetic_energy": "O 90%", "motion": "stretches Ca–O"}, {"frequency_cm-1": 449, "symmetry": "B2u (∥ b)", "relative_intensity": 23, "raman_active": false, "kinetic_energy": "O 90%", "motion": "stretches Ca–O"}, {"frequency_cm-1": 464, "symmetry": "Ag", "relative_intensity": null, "raman_active": true, "kinetic_energy": "O 76%, Ca 24%"}, {"frequency_cm-1": 539, "symmetry": "B1u (∥ c)", "relative_intensity": 6, "raman_active": false, "kinetic_energy": "O 87%", "motion": "stretches Ca–O"}]}}, "ground_state": {"method": "r²SCAN", "program": "dft", "energy_above_hull_meV_per_atom": 85, "magnetic_order": "none"}, "notes_on_the_results": {"notes": ["The second strongest line, at 243 cm⁻¹, is 83% as strong as the strongest, so a small error could make them change places. No line or strength counts as a value, since the structure is unstable.", "The Born charges, as means over directions and each element's atoms, are 2.32 for Ca, 2.12 for Mg and −2.27 for O.", "An imaginary frequency means that in r²SCAN the crystal would distort along that vibration. Moving the atoms along the vibration at 102i cm⁻¹ would lower the space group to Pmm2."]}, "run_times": {"this_property": ["r²SCAN DFPT Γ-point phonons, permittivity and Born charges with their ground state (8 atoms, 96 k-points, further k-points of its own for the field's response): 16 s on 16 vCPUs (AMD EPYC)."]}}